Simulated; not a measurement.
{"formula": "Y6GaBi2", "space_group": "P-62m", "property": "orbital make-up of the electronic states", "method": {"name": "r²SCAN+rVV10, with Löwdin's projections of the states", "program": "our DFT code", "known_error": "In our tests on 61 crystals, our DFT code and VASP agreed within 0.05 eV on a centre and 1 point on a share nine times in ten, but another choice of orbitals often changes a share by 10 to 60% of itself, and typically moves a centre by 0.1 eV, or by 0.3 for an early metal's d and 0.7 for a metal's p."}, "notes": ["Our DFT code projects the states on free atoms' orbitals, made orthogonal by Löwdin's method, and our own script averages over energy, so counts and shares are approximate.", "A shell's centre is the mean energy of the middle 80% of its filled states, over all its element's atoms, and its marks are the means around their 10% and 90% points. Its count includes its share of the bonds, so a formally empty shell has one too.", "Energies are from the Fermi level, and states are counted down to −17 eV. A shell may have gaps between its marks, so its centre is a mean and needn't be a level. Weight in a distant band can pull a mark far out, and the centre too.", "Densities of states are of both spins, and are converged to about 5%, except beside narrow peaks and in dips. Those at the Fermi level are averaged over about 0.1 eV, so beside a steep edge they take in its tail.", "The rest of the states lies in shells that aren't named, such as most elements' outer s, or in no orbital, as between the atoms. Most metals' empty p shells aren't projected on, so their neighbours' counts and shares take in part of that weight.", "The d shell of Y is wide enough to take in part of the neighbours' states, so its weight in the filled states and at the Fermi level can be too high.", "These states are calculated without spin–orbit coupling, which would split Bi 6p.", "The remaining notes are on the crystal's structure and ground state.", "r²SCAN+rVV10 can give a metal moments that are too large, or that the real one lacks, and can choose the wrong order."], "structure": {"cell": {"a": 8.23, "c": 4.382}, "sites": [["Y", "3f", 0.4039, 0, 0], ["Y", "3g", 0.7596, 0, 0.5], ["Ga", "1a", 0, 0, 0], ["Bi", "2d", "1/3", "2/3", 0.5]], "relaxed_in": "r²SCAN+rVV10", "starting_structure": "a calculated one, made by putting other elements into a structure from the Materials Project or the Crystallography Open Database and relaxing it with the learned potential PET-OMat"}, "values": {"filled_shells": {"Y 4d": {"electrons_per_atom": 2.1, "centre_eV": -1.9, "lower_mark_eV": -5.4, "upper_mark_eV": -0.5}, "Ga 4s": {"electrons_per_atom": 1.2, "centre_eV": -6.53, "lower_mark_eV": -6.9, "upper_mark_eV": -4.9}, "Ga 4p": {"electrons_per_atom": 2.6, "centre_eV": -1.8, "lower_mark_eV": -3.2, "upper_mark_eV": -1.1}, "Bi 6s": {"electrons_per_atom": 1.6, "centre_eV": -11.67, "lower_mark_eV": -11.9, "upper_mark_eV": -11.0}, "Bi 6p": {"electrons_per_atom": 3.8, "centre_eV": -3.29, "lower_mark_eV": -4.4, "upper_mark_eV": -1.9}}, "states_at_the_fermi_level_per_eV_per_atom": 0.72, "mean_states_per_eV_per_atom_in_ranges_from_the_fermi_level": {"−1.5 to 0 eV": 0.61, "−0.3 to 0 eV": 0.35, "0 to 0.3 eV": 1.0, "0 to 1.5 eV": 0.9}, "shares_at_the_fermi_level_percent": {"Y 4d": 81, "Ga 4p": 3, "Bi 6p": 2, "Ga 4s": 1, "the rest": 13}, "states_at_the_fermi_level_per_eV_per_atom_of_its_element": {"Y 4d": 0.87, "Ga 4s": 0.037, "Ga 4p": 0.2, "Bi 6s": 0.008, "Bi 6p": 0.075}}, "ground_state": {"method": "r²SCAN+rVV10", "program": "our DFT code", "energy_above_hull_meV_per_atom": 0, "magnetic_order": "ferromagnetic"}, "notes_on_the_results": {"notes": ["Within 1.5 eV of the Fermi level the density of states, per eV and atom and averaged over about 0.1 eV, is highest (1.16) at +0.95 eV. Within 1.5 eV of the Fermi level it is lowest (0.31) at −0.20 eV."]}, "run_times": {"this_property": ["Our DFT code, r²SCAN+rVV10 single point with density of states (9 atoms, 200 k-points, 1,215-point k-mesh for the density of states, spin-polarised): 68 s on 16 vCPUs (AMD EPYC)."]}}